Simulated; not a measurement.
{"formula": "(NH4)2NaCrF6", "space_group": "Fm-3m", "property": "relaxed structure and formation energy", "method": {"name": "r²SCAN+U (U = 1 eV on Cr)", "program": "dft", "known_error": "On oxides and halides with a U in our tests, it missed measured formation enthalpies by 0.03 eV per atom and volumes by 1% on average. Its competing phases and elements may have used any of our builds. Put on one zero, their energies agreed within 0.13 meV per atom in nine of ten, but about one magnetic run in fifty ended in another state."}, "notes": ["The hull is built from a list of measured and predicted phases of these elements, in the same method. Most of those were relaxed by a learned potential and then loosely by DFT, which in a few left the potential's cell as it was.", "The energies of the metals with a U, and of O₂, F₂ and Cl₂, each have a shift that is fitted to measured formation enthalpies.", "In our tests on fluorides of Cr and Co, the method favoured the metal's higher valence by about 0.2 eV per metal atom, which bears on the energy above the hull.", "The formation energy leaves out zero-point energy, which matters with so much hydrogen, and in our tests those of compounds rich in N–H bonds lay 0.06 to 0.19 eV per atom below their measured enthalpies.", "Our list of phases has no other structure of this formula, so none was compared.", "In our tests on five chlorides and bromides, the gap in r²SCAN with a U was up to 1.5 eV too narrow. We have tested no fluoride, whose gap may be several eV too narrow.", "r²SCAN+U can choose the wrong magnetic order, or give one to a crystal that really has none."], "caution": "Some of these results are doubtful; see the notes after them.", "structure": {"cell": {"a": 8.476}, "sites": [["Na", "4a", 0, 0, 0], ["Cr", "4b", 0.5, 0.5, 0.5], ["N", "8c", 0.25, 0.25, 0.25], ["H", "32f", 0.3195, 0.3195, 0.3195], ["F", "24e", 0.2744, 0, 0]], "relaxed_in": "r²SCAN+U (U = 1 eV on Cr)", "before_relaxation": {"source": "a calculated one from the Materials Project", "space_group": "Fm-3m", "cell": {"a": 8.636}, "sites": [["Na", "4a", 0, 0, 0], ["Cr", "4b", 0.5, 0.5, 0.5], ["N", "8c", 0.25, 0.25, 0.25], ["H", "32f", 0.3186, 0.3186, 0.3186], ["F", "24e", 0.2745, 0, 0]]}}, "values": {"formation_energy_eV_per_atom": -1.668, "energy_above_hull_meV_per_atom": 0, "band_gap_eV": 4.16, "gap_is_direct": true, "least_direct_gap_eV": 4.16, "density_g_per_cm3": 2.46, "volume_Å3_per_atom": 8.46, "magnetic_order": "ferromagnetic", "kind_of_order_is_decided_in_this_method": false, "net_moment_μB_per_formula_unit": 3.0, "dimensions_of_bonding": 3, "is_polar": false, "nearest_neighbours_Å": {"N–H": 1.02, "Cr–F": 1.91, "Na–F": 2.33}, "neighbours": {"Na": "6 F at 2.33 Å [NaF₆ octahedron]", "Cr": "6 F at 1.91 Å [CrF₆ octahedron]", "N": "4 H at 1.02 Å", "H": "1 N at 1.02 Å, facing 3 F at 2.20 Å (N–H···F 135°)", "F": "1 Cr at 1.91 Å and 1 Na at 2.33 Å"}, "lowest_mixture_of_other_formulas": [{"formula": "(NH4)2CrF5", "space_group": "P2_1/c", "share_of_atoms": 0.593, "formation_energy_eV_per_atom": -1.501, "structure_is_by_analogy": true}, {"formula": "NH4F", "space_group": "P6_3mc", "share_of_atoms": 0.222, "formation_energy_eV_per_atom": -0.936, "structure_is_from": "the Materials Project"}, {"formula": "Na3CrF6", "space_group": "P2_1/c", "share_of_atoms": 0.185, "formation_energy_eV_per_atom": -3.083, "structure_is_from": "the Materials Project"}], "energy_above_that_mixture_meV_per_atom": 0}, "notes_on_the_results": {"notes": ["A learned potential took the relaxation's first steps, and DFT finished it. Its relaxation looked for no distortion of lower symmetry, except any that an order of spins or orbitals brings. A separate calculation of its harmonic phonons, in the same method, gave an imaginary mode. That may mean that the crystal would distort at 0 K, but in a metal or a magnet it can also be only an error of that calculation. These values are for the structure as given.", "Another state ties with parallel spins, which are shown by convention.", "The lowest orders that were compared lie within 1 meV per magnetic atom of each other, so in this method the crystal would order only below about 10 K, if at all, unless other pairs of spins couple more strongly.", "Through its 6 F, Na shares corners with 6 Cr. Through its 6 F, Cr shares corners with 6 Na. That count leaves out N.", "The formation energy is relative to bcc Na, Cr's fitted energy, N₂ molecules, H₂ molecules and F₂'s fitted energy.", "The relaxed crystal is itself among the listed phases, one from the Materials Project, and the Materials Project or the COD lists a sample in its space group.", "The magnetic order is undecided, since the lowest states are too close to rank with confidence.", "The gap depends on the order: in r²SCAN+U and on the same k-points, another state, with opposed spins and no net moment, has a gap that is 0.07 eV wider.", "Occupations of the d shells' natural orbitals, out of 1 for each spin, with U = 1 eV on Cr: Cr, majority 0.98 × 3, 0.24 × 2 and minority 0.20 × 2, 0.09 × 3.", "The band gap is direct, at X. Both edges of the gap belong to the majority spin."]}, "run_times": {"relaxation_and_ground_state": ["r²SCAN+U single point, 4 runs (spin-polarised): from 6 s (18 atoms, 4×4×4 k-mesh, light settings) to 11 s (18 atoms, 4×4×4 k-mesh) on 4 vCPUs, summing to 36 s.", "r²SCAN+U relaxation (18 atoms, 4×4×4 k-mesh, spin-polarised, 7 steps): 16 s on 4 vCPUs (AMD EPYC).", "r²SCAN+U relaxation, 3 runs (spin-polarised, 2 steps): from 7 s (18 atoms, 7×7×7 k-mesh) to 17 s (36 atoms, 216 k-points) on 16 vCPUs (AMD EPYC), summing to 32 s.", "r²SCAN+U single point (18 atoms, 4×4×4 k-mesh, light settings): 4 s on 4 vCPUs (AMD EPYC).", "r²SCAN+U single point with band energies, 3 runs (18 atoms, 432 k-points, spin-polarised): from 5 s (bands at 11 k-points) to 7 s (bands at 17 k-points) on 16 vCPUs (AMD EPYC), summing to 19 s.", "Together these used 17 vCPU-minutes."]}}